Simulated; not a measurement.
{"formula": "La8Co2N", "space_group": "C2/m", "property": "plasma frequency and Fermi velocity", "method": {"name": "r²SCAN", "program": "The DFT code and BoltzTraP2 26.3.1", "known_error": "In our tests on 28 metals, its plasma frequencies missed the measured ones by 13% in the median and were mostly too high, most of all in the magnets Fe and FeSn, at 1.7 and 2.6 times the measured."}, "notes": ["BoltzTraP2 interpolated the bands from 1278 irreducible k-points. The sums over the Fermi surface are at 300 K, without spin–orbit coupling. The plasma frequency is Drude's, unscreened. All electrons are taken to have one mean free path λ, which isn't calculated. Correlations that make electrons heavier are left out.", "These are the figures of the magnetic order that is given, and can change much with that order."], "caution": "The crystal's structure or ground state is in some doubt; see the notes after the results.", "values": {"plasma_frequency_eV": 2.03, "rms_fermi_velocity_1e5_m_per_s": 2.33, "resistivity_times_mean_free_path_1e-16_ohm_m2": 30.4, "lowest_plasma_frequency_eV": 1.73, "highest_plasma_frequency_eV": 2.43, "resistivity_times_mean_free_path_along_best_axis_1e-16_ohm_m2": 22.4, "resistivity_times_mean_free_path_along_worst_axis_1e-16_ohm_m2": 39.1, "spin_polarisation_of_current_percent": 11}, "structure": {"cell": {"a": 19.418, "b": 3.744, "c": 8.945, "beta": 91.98}, "sites": [["La", "4i", 0.1028, 0, 0.544], ["La", "4i", 0.1346, 0, 0.9557], ["La", "4i", 0.2723, 0, 0.6732], ["La", "4i", 0.484, 0, 0.8084], ["Co", "4i", 0.3433, 0, 0.2864], ["N", "2a", 0, 0, 0]], "relaxed_in": "r²SCAN", "starting_structure": "a calculated one from the Alexandria database"}, "ground_state": {"method": "r²SCAN", "program": "dft", "energy_above_hull_meV_per_atom": 78, "magnetic_order": "ferromagnetic"}, "notes_on_the_results": {"notes": ["The plasma frequency is 2.43 eV along b, 1.86 at 9° from c and 1.73 at 9° from the normal to the bc plane, with a root mean square of 2.03.", "The resistivity times λ is 22.4 × 10⁻¹⁶ Ω m² along b, 35.1 at 5° from c and 39.1 at 5° from the normal to the bc plane, with a harmonic mean of 30.4.", "The mean plasma frequency is 1.51 eV for the majority spin and 1.36 eV for the minority spin, which add in squares. In these sums the two spins have 0.48 and 0.38 states per eV and atom, with root-mean-square velocities of 2.32 and 2.35 × 10⁵ m/s. With one relaxation time, the current's spin polarisation is 11%, in favour of the majority spin.", "The remaining notes are on the crystal's structure and ground state.", "DFT often gives a metal weak moments that the real one lacks, so this one's may not be real."]}, "run_times": {"this_property": ["r²SCAN single point with band energies, 8 runs (11 atoms, 320 k-points, spin-polarised): from 81 s (bands at 69 k-points) to 2.1 min (bands at 639 k-points) on 16 vCPUs (AMD EPYC), summing to 13 min.", "BoltzTraP2, band interpolation and Boltzmann transport, 4 runs (11 atoms): from 3 s (17 bands, 69 irreducible k-points) to 10 s (18 bands, 1,278 irreducible k-points) on 4 vCPUs (Intel Xeon), summing to 22 s.", "Together these used 3.6 vCPU-hours."]}}